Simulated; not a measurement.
{"formula": "BaPd6Au6", "space_group": "Immm", "property": "electric field gradients and quadrupole couplings", "method": {"name": "r²SCAN", "program": "our DFT code", "known_error": "These runs use's own PAW data, which differ from the ground state's."}, "notes": ["The gradients are for atoms at rest. Vzz is the tensor's principal value of largest size. A coupling is the size of eQVzz/h, for the isotope's tabulated quadrupole moment Q (Stone, IAEA, INDC(NDS)-0833, 2021). A site's number counts its element's sites in the structure's order.", "Spin–orbit coupling is left out, which can move the gradients at and beside Au. In our tests it moved some heavy elements' by next to nothing, and Bi's in Bi₂Se₃ by over half."], "caution": "Some of these results are doubtful; see the notes after them.", "values": {"sites": {"Ba": {"Vzz_1e21_V_per_m2": 0.88, "asymmetry": 0.51, "isotope": "137Ba", "quadrupole_coupling_size_MHz": 5.02, "highest_NQR_line_MHz": 2.62}, "Pd1": {"Vzz_1e21_V_per_m2": 3.33, "asymmetry": 0.28, "isotope": "105Pd", "quadrupole_coupling_size_MHz": 53.2, "highest_NQR_line_MHz": 15.7}, "Pd2": {"Vzz_1e21_V_per_m2": 4.55, "asymmetry": 0.24, "isotope": "105Pd", "quadrupole_coupling_size_MHz": 72.6, "highest_NQR_line_MHz": 21.5}, "Au1": {"Vzz_1e21_V_per_m2": 13.4, "asymmetry": 0.45, "Vzz_axis": "along b (towards a neighbouring Au)", "isotope": "197Au", "quadrupole_coupling_size_MHz": 177, "highest_NQR_line_MHz": 91.4}, "Au2": {"Vzz_1e21_V_per_m2": -12.4, "asymmetry": 0.37, "Vzz_axis": "along b", "isotope": "197Au", "quadrupole_coupling_size_MHz": 163, "highest_NQR_line_MHz": 83.5}, "Au3": {"Vzz_1e21_V_per_m2": -17.6, "asymmetry": 0.18, "Vzz_axis": "along b", "isotope": "197Au", "quadrupole_coupling_size_MHz": 233, "highest_NQR_line_MHz": 117}}}, "structure": {"cell": {"a": 5.432, "b": 9.336, "c": 9.346}, "sites": [["Ba", "2a", 0, 0, 0], ["Pd", "4h", 0, 0.2674, 0.5], ["Pd", "8k", 0.25, 0.25, 0.25], ["Au", "4g", 0, 0.3439, 0], ["Au", "4i", 0, 0, 0.3511], ["Au", "4j", 0.5, 0, 0.2196]], "relaxed_in": "r²SCAN", "starting_structure": "a calculated one from the Alexandria database"}, "ground_state": {"method": "r²SCAN", "program": "our DFT code", "energy_above_hull_meV_per_atom": 69, "magnetic_order": "none"}, "notes_on_the_results": {"notes": ["By Löwdin's projections in our DFT code, Au1's d orbitals hold 9.75 electrons, and dxy + dx²−y² − (dxz + dyz)/2 − dz² is −0.02, with z along the axis of Vzz; Au2's d orbitals hold 9.76 electrons, and dxy + dx²−y² − (dxz + dyz)/2 − dz² is +0.04, with z along the axis of Vzz; Au3's d orbitals hold 9.73 electrons, and dxy + dx²−y² − (dxz + dyz)/2 − dz² is +0.04, with z along the axis of Vzz. These counts move charge from anions to cations, so they compare only between sites with like neighbours, and to about 0.03 electron. A positive imbalance makes Vzz more positive, but uneven p orbitals, which aren't counted, often outweigh it.", "The gradient at Pd1 and Pd2 is what is left of large parts that cancel. In our repeats of gradients over 0.3 × 10²¹ V/m² that passed our other checks, our DFT code's and VASP's sizes differed by over a quarter at 3 of 36 sites of Pd.", "The gradient at Au1, Au2 and Au3 is less sure than the known error says. Those of linear gold(I) were 11 to 38% too small, and those of square-planar gold(III) up to 1.9 mm/s off, most of all where the measured one is near zero.", "At Ba, Pd1 and Pd2, a coarser mesh of k-points may change the gradient by up to a quarter, or by 0.04 × 10²¹ V/m² where it is small."]}, "run_times": {"this_property": ["Our DFT code, r²SCAN single point with electric field gradients (13 atoms, 768 k-points): 71 s on 4 vCPUs (Intel Xeon).", "Our DFT code, r²SCAN single point with electric field gradients on a coarser k-mesh as a check (13 atoms, 360 k-points): 25 s on 4 vCPUs (Intel Xeon).", "Our DFT code, r²SCAN single point (13 atoms, 360 k-points): 31 s on 16 vCPUs (Intel Xeon).", "Together these used 15 vCPU-minutes."]}}